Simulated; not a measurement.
{"formula": "Ni2Pt7", "space_group": "P-31m", "property": "band gap", "method": {"name": "HSE06, without phonons or spin–orbit coupling", "program": "dft", "known_error": "In our tests HSE06 closed several narrow gaps, of up to 0.3 eV, and an optical one of 0.75 eV. A zero can also be false where the real crystal has a lower symmetry."}, "notes": ["The remaining notes are on the crystal's structure and ground state.", "r²SCAN can give a metal moments that are too large, or that the real one lacks, and can choose the wrong order."], "structure": {"cell": {"a": 4.765, "c": 6.664}, "sites": [["Ni", "2c", "1/3", "2/3", 0], ["Pt", "1a", 0, 0, 0], ["Pt", "6k", 0.3385, 0, 0.3215]], "relaxed_in": "r²SCAN", "starting_structure": "a calculated one from the Alexandria database"}, "values": {"band_gap_eV": 0.0}, "ground_state": {"method": "r²SCAN", "program": "dft", "energy_above_hull_meV_per_atom": 0, "band_gap_eV": 0.0, "band_gap_with_spin_orbit_eV": 0.0, "magnetic_order": "antiferromagnetic"}, "run_times": {"this_property": ["HSE06 single point with band energies (18 atoms, 75 k-points, bands at 9 k-points, spin-polarised): 14 min on 32 vCPUs (AMD EPYC).", "HSE06 single point (18 atoms, 75 k-points, spin-polarised): 8.5 min on 16 vCPUs (AMD EPYC).", "Together these used 9.6 vCPU-hours."]}}